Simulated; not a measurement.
{"formula": "Ca4PtZn3", "space_group": "Pmm2", "property": "electric field gradients and quadrupole couplings", "method": {"name": "r²SCAN", "program": "dft", "known_error": "These runs use's own PAW data, which differ from the ground state's."}, "notes": ["The gradients are for atoms at rest. Vzz is the tensor's principal value of largest size. A coupling is the size of eQVzz/h, for the isotope's tabulated quadrupole moment Q (Stone, IAEA, INDC(NDS)-0833, 2021). A site's number counts its element's sites in the structure's order.", "Spin–orbit coupling is left out, which can move the gradients at and beside Pt. In our tests it moved some heavy elements' by next to nothing, and Bi's in Bi₂Se₃ by over half.", "We haven't compared a gradient at Pt with measurement, so the known error doesn't cover it."], "caution": "Some of these results are doubtful; see the notes after them.", "structure": {"cell": {"a": 4.176, "b": 4.364, "c": 11.059}, "sites": [["Ca", "1a", 0, 0, 0], ["Ca", "1b", 0, 0.5, 0.3036], ["Ca", "1c", 0.5, 0, 0.5252], ["Ca", "1d", 0.5, 0.5, 0.7981], ["Pt", "1a", 0, 0, 0.7198], ["Zn", "1b", 0, 0.5, 0.5983], ["Zn", "1c", 0.5, 0, 0.2188], ["Zn", "1d", 0.5, 0.5, 0.0938]], "relaxed_in": "r²SCAN", "starting_structure": "a calculated one from the Alexandria database"}, "values": {"sites": {"Ca1": {"Vzz_1e21_V_per_m2": -0.68, "asymmetry": 0.02, "isotope": "43Ca", "quadrupole_coupling_size_MHz": 0.668, "highest_NQR_line_MHz": 0.143}, "Ca2": {"Vzz_1e21_V_per_m2": -0.66, "asymmetry": 0.87, "isotope": "43Ca", "quadrupole_coupling_size_MHz": 0.655, "highest_NQR_line_MHz": 0.129}, "Ca3": {"Vzz_1e21_V_per_m2": -0.96, "asymmetry": 0.97, "isotope": "43Ca", "quadrupole_coupling_size_MHz": 0.944, "highest_NQR_line_MHz": 0.182}, "Ca4": {"Vzz_1e21_V_per_m2": -1.51, "asymmetry": 0.74, "isotope": "43Ca", "quadrupole_coupling_size_MHz": 1.49, "highest_NQR_line_MHz": 0.301}, "Pt": {"Vzz_1e21_V_per_m2": -14.6, "asymmetry": 0.96, "Vzz_axis": "along b"}, "Zn1": {"Vzz_1e21_V_per_m2": 5.77, "asymmetry": 0.82, "isotope": "67Zn", "quadrupole_coupling_size_MHz": 17.0, "highest_NQR_line_MHz": 4.64}, "Zn2": {"Vzz_1e21_V_per_m2": 4.44, "asymmetry": 0.52, "isotope": "67Zn", "quadrupole_coupling_size_MHz": 13.1, "highest_NQR_line_MHz": 3.75}, "Zn3": {"Vzz_1e21_V_per_m2": 4.35, "asymmetry": 0.4, "isotope": "67Zn", "quadrupole_coupling_size_MHz": 12.8, "highest_NQR_line_MHz": 3.74}}}, "ground_state": {"method": "r²SCAN", "program": "dft", "energy_above_hull_meV_per_atom": 25, "magnetic_order": "none"}, "notes_on_the_results": {"notes": ["By Löwdin's projections in the DFT code, Pt's d orbitals hold 9.29 electrons, and dxy + dx²−y² − (dxz + dyz)/2 − dz² is +0.02, with z along the axis of Vzz. These counts move charge from anions to cations, so they compare only between sites with like neighbours, and to about 0.03 electron. A positive imbalance makes Vzz more positive, but uneven p orbitals, which aren't counted, often outweigh it.", "The gradient at Pt is what is left of large parts that cancel.", "At Ca1, Ca2, Ca3, Ca4, Zn1, Zn2 and Zn3, a coarser mesh of k-points may change the gradient by up to a quarter, or by 0.04 × 10²¹ V/m² where it is small.", "Where the asymmetry is near 1, Vzz's sign and axis say little."]}, "run_times": {"this_property": ["r²SCAN single point with electric field gradients (8 atoms, 1,960 k-points): 2.7 min on 4 vCPUs (Intel Xeon).", "r²SCAN single point with electric field gradients on a coarser k-mesh as a check (8 atoms, 880 k-points): 66 s on 4 vCPUs (Intel Xeon).", "r²SCAN single point (8 atoms, 432 k-points): 35 s on 4 vCPUs (AMD EPYC).", "Together these used 18 vCPU-minutes."]}}